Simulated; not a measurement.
{"material": "amorphous Sb₃₈As₁₅Se₄₇", "family": "selector and phase-change alloys", "design": {"base": "Se", "second": "As", "second_percent": 15, "third": "Sb", "third_percent": 38, "fourth": null, "fourth_percent": 0}, "nominal_atomic_percent": {"As": 15.0, "Sb": 38.0, "Se": 47.0}, "method": "One cell of this glass, which learned potentials quenched from the melt and DFT then relaxed. One cell's values scatter about the glass's. The melts were cooled under a load, which was chosen to bring six trial glasses near their measured densities. So fast a quench leaves more disorder than a real glass has, and the composition may really crystallise or unmix. VASP then calculated the cells in r²SCAN+rVV10 at one k-point, without spin. A cell counts as relaxed if no force is over 0.15 eV/Å. A learned potential proposes how the ions follow a strain or a field, and directions in which it slides are pinned. That can leave one cell's modulus a fifth too high. The moduli are Voigt's averages, an upper bound. Neighbours are counted within 0.4 Å of the sum of their covalent radii but not across four-membered rings, and their means are over the atoms. The mean bond length averages each kind of bond's median. The formation energy is from the elements' crystals and molecules, whose runs had their own cutoff and k-meshes, with no correction. The electrons' responses are plain r²SCAN's. The spectrum is of independent electrons on a finer mesh, with the empty bands raised by HSE06's shift. Tauc's line is fitted where α is 100,000 to 400,000 per cm. The index is at 1550 nm, from that spectrum alone. The index leaves out the defects' absorption, below the Tauc gap or under 0.25 eV in r²SCAN. A nearly gapless cell's index can be a fifth from the others'.", "check_against_measurements": {"summary": "Against measurements on chalcogenide films and glasses, this method's mean error, and its root-mean-square error in a change, were: density 3% low and 4% (32 cases, and 1 with no value); Young's modulus 14% low and 20% (32 cases); index 7% high and 11% (18 cases); dielectric constant κ 4% high and 24% (8 cases, and 2 with no value); Tauc gap 22% low and 29% (27 cases). Over amorphous materials of all sorts, they were 1% high and 2% for 50 bond lengths, and 1% high and 13% for 53 coordination numbers. Between like materials the Tauc gap did no better than predicting no change. There were too few cases to judge dielectric constant κ. No formation energy or thermal conductivity was compared.", "properties": {"density": {"bar": "met", "least_change_taken_as_resolved": "10%"}, "Young's modulus": {"bar": "missed, with an error in a change of 20%, against a bar of 13% and 44% for predicting no change", "least_change_taken_as_resolved": "22%"}, "refractive index": {"bar": "missed, with an error in a change of 11%, against a bar of 3.5% and 22% for predicting no change", "least_change_taken_as_resolved": "13%"}, "mean bond length": {"bar": "missed, with an error in a change of 2.7% among films, against a bar of 2% and 22% for predicting no change", "least_change_taken_as_resolved": "4%"}, "mean coordination number": {"bar": "missed, with an error in a change of 13% (15% among films), against a bar of 10% and 69% for predicting no change", "least_change_taken_as_resolved": "17%"}}, "failed": {"Tauc gap, between like materials": "an error in a change of 29%, against a bar of 9% and 24% for predicting no change"}}, "atoms_in_the_cell": {"As": 15, "Sb": 39, "Se": 48}, "density_g_per_cm3": 5.246, "youngs_modulus_gpa": 18.749, "mean_coordination": 2.608, "mean_bond_length_angstrom": 2.641, "formation_energy_ev_per_atom": -0.097, "bulk_modulus_gpa": 16.897, "shear_modulus_gpa": 7.128, "failures": [], "structure_from_the_learned_potential": {"cubic_cell_side_angstrom": 14.395, "positions_angstrom": {"As": [[10.05, 12.05, 2.881], [3.864, 6.419, 8.274], [6.528, 4.631, 6.935], [2.391, 7.881, 11.649], [6.72, 5.855, 4.779], [7.008, 0.705, 7.553], [9.028, 2.512, 5.515], [1.711, 11.619, 13.55], [14.046, 1.57, 12.339], [7.082, 4.611, 2.676], [6.554, 2.404, 5.826], [3.917, 4.604, 9.985], [9.022, 4.531, 7.016], [0.56, 0.707, 0.12], [9.305, 4.016, 3.528]], "Sb": [[0.814, 5.868, 12.451], [1.712, 12.082, 6.157], [7.8, 8.746, 12.124], [4.425, 7.323, 4.783], [4.847, 0.68, 9.163], [10.103, 9.699, 4.116], [13.88, 8.741, 3.102], [1.266, 4.297, 10.058], [11.395, 1.953, 1.897], [0.944, 5.867, 5.826], [6.364, 12.664, 12.204], [12.934, 1.555, 7.021], [8.859, 0.835, 13.772], [9.397, 11.631, 9.133], [4.664, 8.537, 9.682], [12.47, 13.916, 3.041], [6.047, 2.085, 2.601], [7.912, 2.553, 9.264], [10.95, 5.719, 8.762], [4.74, 13.51, 4.188], [0.387, 2.869, 4.304], [9.432, 6.292, 5.019], [8.424, 10.923, 1.099], [2.811, 9.094, 14.027], [13.668, 12.658, 0.634], [0.591, 9.527, 10.553], [11.501, 9.021, 11.348], [12.452, 8.588, 7.594], [1.349, 13.728, 9.831], [2.494, 13.914, 2.215], [8.967, 13.344, 4.96], [2.244, 5.799, 1.9], [5.074, 10.511, 1.867], [5.504, 11.279, 7.194], [11.142, 4.328, 12.67], [7.317, 5.002, 13.065], [10.262, 1.231, 10.319], [3.252, 2.436, 0.012], [10.776, 6.587, 1.627]], "Se": [[6.472, 6.962, 10.745], [13.546, 9.849, 12.709], [6.506, 12.434, 9.588], [0.819, 2.792, 6.98], [0.345, 0.237, 4.265], [9.176, 5.204, 11.17], [7.812, 7.257, 14.26], [3.124, 5.129, 13.847], [11.511, 13.571, 5.453], [8.684, 0.774, 2.018], [11.987, 10.867, 9.55], [9.287, 3.791, 0.051], [4.28, 10.932, 4.422], [3.381, 2.93, 2.573], [9.926, 8.144, 8.162], [3.364, 4.996, 5.211], [6.493, 12.675, 1.539], [2.367, 11.523, 11.157], [14.305, 12.76, 7.911], [6.381, 8.935, 7.648], [10.426, 13.892, 8.396], [1.413, 8.306, 4.834], [12.231, 3.018, 4.891], [0.813, 7.799, 0.759], [4.438, 7.126, 2.167], [11.919, 6.575, 13.708], [12.047, 2.866, 9.228], [12.977, 7.075, 10.363], [11.43, 0.582, 13.999], [4.001, 2.99, 8.219], [8.785, 11.179, 6.511], [1.858, 2.073, 11.483], [14.054, 2.615, 1.27], [3.043, 10.71, 7.949], [12.965, 6.285, 3.124], [13.583, 13.862, 11.235], [12.326, 6.088, 6.557], [1.105, 11.664, 2.281], [5.783, 10.172, 12.958], [5.864, 2.144, 14.372], [7.203, 9.243, 2.755], [3.255, 14.204, 6.264], [8.923, 12.663, 12.612], [3.596, 12.899, 14.269], [12.441, 9.984, 5.276], [1.482, 6.824, 8.257], [6.336, 1.633, 11.152], [11.061, 9.163, 1.599]]}}, "structure_relaxed_by_dft": {"cubic_cell_side_angstrom": 14.516, "positions_angstrom": {"As": [[10.083, 12.2, 3.027], [3.756, 6.616, 8.25], [6.798, 4.733, 7.307], [2.278, 8.005, 11.689], [6.492, 5.544, 4.938], [7.106, 0.819, 7.703], [9.019, 2.642, 5.372], [1.888, 11.7, 13.65], [14.044, 1.652, 12.518], [7.121, 4.4, 2.206], [6.573, 2.601, 6.047], [3.699, 4.667, 9.811], [9.257, 4.701, 6.778], [0.654, 0.99, 0.203], [9.316, 4.076, 3.291]], "Sb": [[0.771, 6.001, 12.568], [1.82, 12.161, 6.327], [7.986, 8.005, 12.003], [4.526, 7.332, 4.934], [4.87, 0.984, 9.206], [10.245, 9.845, 4.252], [14.016, 8.818, 2.978], [0.987, 4.547, 10.012], [11.616, 1.465, 2.174], [0.835, 6.044, 5.728], [6.305, 12.477, 12.506], [13.055, 1.506, 7.243], [9.006, 0.756, 13.746], [9.376, 11.873, 9.245], [4.654, 8.506, 9.976], [12.86, 13.564, 3.27], [6.284, 1.855, 2.292], [8.163, 2.645, 9.382], [11.024, 5.836, 8.717], [4.87, 13.404, 4.157], [0.403, 2.824, 4.503], [9.002, 6.389, 4.714], [8.465, 11.013, 1.234], [3.037, 9.098, 14.026], [14.0, 13.061, 0.529], [0.554, 9.723, 10.611], [11.549, 9.302, 11.477], [12.549, 8.764, 7.619], [1.403, 13.869, 10.075], [2.586, 14.141, 2.248], [9.075, 13.49, 5.168], [2.322, 5.806, 1.938], [5.059, 10.301, 1.904], [5.634, 11.374, 7.581], [11.401, 4.886, 12.427], [7.702, 4.577, 14.051], [10.399, 1.22, 10.587], [3.275, 2.503, 14.282], [10.851, 6.692, 1.605]], "Se": [[6.024, 6.579, 11.088], [13.627, 10.242, 12.737], [6.271, 12.74, 9.803], [0.817, 2.798, 7.16], [0.553, 0.138, 4.393], [9.229, 5.548, 11.178], [7.934, 7.141, 14.479], [3.077, 5.283, 13.895], [11.55, 13.703, 5.76], [8.592, 0.552, 1.805], [11.904, 11.152, 9.65], [10.156, 3.739, 14.435], [4.111, 10.912, 4.293], [3.425, 3.01, 2.274], [10.022, 8.224, 8.162], [3.239, 5.093, 5.13], [6.33, 12.567, 1.41], [2.457, 11.597, 11.197], [0.042, 12.863, 8.126], [6.609, 9.081, 8.254], [10.422, 14.16, 8.511], [1.373, 8.44, 4.763], [12.377, 2.949, 5.076], [0.961, 7.947, 0.722], [4.553, 7.104, 2.278], [11.98, 7.008, 13.81], [12.145, 2.812, 9.404], [13.003, 7.356, 10.461], [11.48, 0.092, 14.432], [4.019, 3.187, 7.952], [8.771, 11.325, 6.674], [1.597, 2.325, 11.459], [13.915, 2.625, 1.478], [3.154, 10.508, 7.899], [13.134, 6.365, 2.994], [13.73, 14.0, 11.468], [12.559, 6.345, 6.606], [1.341, 11.85, 2.125], [6.085, 9.957, 12.974], [5.853, 1.575, 14.289], [7.269, 9.263, 2.834], [3.567, 14.086, 6.402], [8.919, 12.747, 12.778], [3.5, 13.404, 14.123], [12.614, 10.131, 5.288], [1.384, 7.009, 8.174], [6.263, 2.185, 11.09], [11.043, 9.299, 1.74]]}}, "run_times": ["melt and quench on a learned NEP in LAMMPS, and an anneal on PET-MAD-S 1.6, 6 runs (98 to 102 atoms): 772 to 1,103 s each on 4 vCPUs (AMD EPYC, Intel Xeon).", "r²SCAN+rVV10 relaxation in VASP, 6 runs (98 to 102 atoms): 483 to 1,266 s each on 16 vCPUs (AMD EPYC, Intel Xeon).", "r²SCAN response to a field in VASP, 4 runs (98 to 102 atoms): 2,138 to 6,138 s each on 16 vCPUs (AMD EPYC).", "r²SCAN+rVV10 force constants in VASP, 4 runs (98 to 102 atoms): 521 to 818 s each on 16 vCPUs (AMD EPYC).", "r²SCAN+rVV10 elastic constants in VASP, 6 runs (98 to 102 atoms): 775 to 1,458 s each on 16 vCPUs (AMD EPYC).", "HSE06 levels in VASP, 4 runs (98 to 102 atoms): 206 to 224 s each on 16 vCPUs (AMD EPYC).", "r²SCAN optical spectrum in VASP, 4 runs (98 to 102 atoms): 557 to 622 s each on 16 vCPUs (AMD EPYC)."]}